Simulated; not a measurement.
{"subject": "Segregation of S in place of Sc to the coincidence interface of Al3Sc(111) with N-terminated TiN(111)", "series": ["Guests in place of Sc at the coincidence interface of Al3Sc(111) with N-terminated TiN(111), in which the guest changes", "S in place of Sc at the interfaces of Al3Sc (L12), in which the other material or the faces that meet changes"], "method": "Plane-wave PAW r²SCAN, at a cutoff of 510 eV, with no spin–orbit coupling, zero-point energy or entropy. The periodic cell has 156 sites and one guest for every 0.87 nm² of the interface, 10.0 Å from its images. Its size is fixed, and its second interface, whose atoms are held, is 13.0 Å away across the Al3Sc. The learned potential PET-MAD proposed forms at the interface from 24 starts. r²SCAN relaxed 2 of those forms, mostly the likeliest to be lowest. The perfect crystal, in a cell of 108 sites, was searched likewise. Throughout, the perfect crystal included, the guest replaces one Sc atom. It may prefer another sort of site, which isn't compared here. A guest beside a vacancy wasn't tried, and a large one may lie lower there. Nor was it tried on the sites of the TiN or inside that, where it may lie lower. Relaxations ran to 0.015 eV/Å, looser than the program's default, on 4 k-points with a Gaussian smearing of 0.25 eV. Each energy is a single point on 27 k-points, at a smearing of 0.15 eV, with a search for lower electronic states, extrapolated to no smearing. In those the program solves a few k-points and interpolates to the rest, which isn't its default, and the search's trials take a coarser mesh. The other cells' meshes are about as dense. The other methods are such single points on r²SCAN's lowest structures, scaled to their own volume of Al3Sc: PBEsol (480 eV, lengths × 0.9961) and RPBE (480 eV, lengths × 1.0128). Neighbours are an element's atoms up to 1.25 times as far as its nearest. A segregation energy is a form's energy less that of the guest's lowest form in the perfect crystal, so a negative one means that the interface binds it. Whether the guest would dissolve or precipitate isn't tested.", "known_errors": "In our tests on 6 cases at interfaces, twice the area moved the lowest segregation energy by 0.04 eV on average (8% of the mean size, and at most 0.11 eV), and the change in the work of separation by 0.07 eV on average (8% of the mean size, and at most 0.18 eV). Harder searches on other potentials found a form over 0.05 eV lower, in the bulk or at the interface, in none of 20 random cases, and on the faces in 4 of 20. None of those tests had a compound wire or SiO2. ", "lab_check": "Too few measurements could be compared to pass or fail our segregation energies at interfaces. Against the only one, a loosely measured enthalpy at Al's interface with Al₂O₃, r²SCAN bound the guest too weakly, by 57% of the measured size.", "clean_interface": {"method": "r²SCAN", "surface_cells_of_wire_and_partner": [1, 4], "angle_between_their_shortest_lattice_vectors_deg": 0.0, "wire_strain_percent": 0, "partner_principal_strains_percent": [-3.4, -3.4], "wire_thickness_A": 13.0, "partner_thickness_A": 8.8, "wire_atoms_in_a_full_layer": 12, "wire_atoms_added_at_the_interface": 0, "wires_outer_layers": [{"atoms": 12, "spacing_from_the_partners_first_layer_A": 1.15}], "pairs_across_the_interface": {"Al-N": {"shortest_A": 1.98, "within_2.3_A": {"pairs_per_nm2": 31.1, "mean_A": 1.98}}, "Al-Ti": {"shortest_A": 2.95, "within_3.37_A": {"pairs_per_nm2": 31.1, "mean_A": 2.96}}, "Sc-N": {"shortest_A": 2.16, "within_2.89_A": {"pairs_per_nm2": 10.4, "mean_A": 2.16}}, "Sc-Ti": {"shortest_A": 3.1, "within_3.96_A": {"pairs_per_nm2": 10.4, "mean_A": 3.1}}}, "work_of_separation_J_m2": 4.72, "work_of_parting_one_layer_within_the_wire_J_m2": 2.67, "found_by": "learned potentials' searches over translations and the number of the wire's formula units, with the lowest forms relaxed in r²SCAN. The orientation and termination were chosen, and the interface was kept sharp."}, "in_the_perfect_crystal": [{"form": "in place of Sc", "r²SCAN": {"site_without_the_guest": {"neighbours": "12 Al at a mean 2.89 Å", "Voronoi_volume_A3": 17.1}, "guest_off_that_site_A": 1.25, "guest_to_neighbours_A": {"Al": [2.34, 2.35, 2.35, 2.35], "Sc": [2.81]}, "guest_Voronoi_volume_A3": 16.5, "largest_move_of_the_host_A": 0.17, "guest_Bader_charge_e": -2.08}}], "at_the_interface": [{"form": "in place of Sc, 2.2 Å from the plane (the roomiest site)", "such_places_per_nm2": 3.46, "r²SCAN": {"site_without_the_guest": {"neighbours": "12 Al at a mean 2.91 Å and 6 N at a mean 4.36 Å", "Voronoi_volume_A3": 17.3}, "guest_off_that_site_A": 0.81, "guest_to_neighbours_A": {"Al": [2.37, 2.37, 2.37], "N": [3.15, 3.15, 3.15]}, "guest_Voronoi_volume_A3": 16.5, "largest_move_of_the_host_A": 0.1, "guest_Bader_charge_e": -1.75, "segregation_energy_eV": -0.94}}, {"form": "in place of Sc, 1.7 Å from the plane (the tightest site)", "such_places_per_nm2": 3.46, "r²SCAN": {"site_without_the_guest": {"neighbours": "3 N at a mean 2.16 Å and 9 Al at a mean 2.88 Å", "Voronoi_volume_A3": 13.5}, "guest_off_that_site_A": 1.21, "guest_to_neighbours_A": {"Al": [2.24, 2.24, 2.55, 2.56, 2.8], "N": [2.66, 3.2, 3.21], "Sc": [2.8]}, "guest_Voronoi_volume_A3": 14.8, "largest_move_of_the_host_A": 0.31, "guest_Bader_charge_e": -1.9, "segregation_energy_eV": -0.33}}], "lowest_form": {"segregation_energy_eV": {"r²SCAN": -0.94, "PBEsol": -0.95, "RPBE": -0.85}, "agreement": "The methods agree on the sign. In r²SCAN, PBEsol and RPBE the interface binds the guest. They span 0.10 eV, or 11% of the largest."}, "cohesion": {"method": "The cell is parted between its two materials by 13 Å of vacuum, with a dipole correction, and relaxed. The change in the work of separation is the guest's energy on the faces less that in its lowest form at the interface (Rice and Wang's measure), so a positive one strengthens it and a negative one embrittles it. This is ideal brittle parting, with no plasticity, and it matters only as far as the guest gathers there. r²SCAN relaxed 4 forms on the faces, all but one from the potential. The two materials stay joined at the cell's second interface.", "lab_check": "This sort missed its lab check, of the sign of a guest's effect on adhesion. With the guest in the lowest form that counted on either face, r²SCAN (in some cases r²SCAN+rVV10) had the right sign in 12 of 13 cases where it lowers a measured adhesion, and in 6 of 11 where it raises one (3 of 11 before we found values on oxides' faces unsound, and stopped counting them). With the guest kept on the wire's face those were 9 of 13 and 9 of 11. Most of the measurements are loose, and a bare face can be far more reactive than a real one.", "doubts": ["Some of these results are doubtful; see the notes after them."], "with_the_guest_on_the_face_of_the_wire": {"form": "0.7 Å beyond the outermost plane of the face of Al3Sc, with one Sc site left empty 3.6 Å away", "r²SCAN": {"site_without_the_guest": {"neighbours": "9 Al at a mean 2.88 Å"}, "guest_off_that_site_A": 3.61, "guest_to_neighbours_A": {"Al": [2.36, 2.36, 2.36], "Sc": [3.14, 3.33, 3.33]}, "largest_move_of_the_host_A": 0.64, "guest_Bader_charge_e": -1.7, "change_in_work_function_eV": -0.21, "segregation_energy_eV": -2.21}, "change_in_work_of_separation_eV_per_guest": {"r²SCAN": -1.28, "PBEsol": -0.83, "RPBE": -1.01}, "at_this_coverage": {"r²SCAN": {"J_m2": -0.24, "percent_of_the_clean_work": -5.0}}, "agreement": "The methods agree on the sign. In r²SCAN, PBEsol and RPBE it lowers the work of this parting, which may not be the easiest. They span 0.45 eV, or 35% of the largest."}, "with_the_guest_on_the_face_of_the_other_material": "No form there counted, so there's no value, though that parting may be the easier one.", "notes_on_the_results": {"doubts": ["The clean Al3Sc parts more easily within itself, so this isn't where the joint would break, and its own atoms may also gain by staying on the other face."]}}, "structure": {"about": "The lowest form at the interface, relaxed in r²SCAN, in Å, from the guest outwards. The interface is normal to z.", "cell": [[8.669, 5.005, 0.0], [-8.669, 5.005, 0.0], [2.89, -1.668, 21.847]], "atoms": "S 0.00 0.00 0.00; Al 0.00 -1.71 1.64; Al 1.48 0.86 1.64; Al -1.48 0.86 1.64; Al 2.84 0.01 -0.83; Al -1.42 -2.47 -0.83; Al 1.42 -2.47 -0.83; Al 1.43 2.46 -0.83; Al -1.44 2.46 -0.83; Al -2.85 0.01 -0.83; N 1.41 -0.81 2.70; N 0.00 1.63 2.70; N -1.41 -0.81 2.70; Al 1.41 -0.81 -3.12; Al 0.00 1.63 -3.12; Al -1.41 -0.81 -3.12; Sc 2.92 -1.68 1.46; Sc -2.92 -1.68 1.46; Sc 0.00 3.38 1.46; Ti 0.00 0.00 4.06; N 0.00 -3.36 2.67; N 2.91 1.68 2.67; N -2.91 1.68 2.67; Sc 2.90 1.68 -3.18; Sc 0.00 -3.35 -3.18; Sc -2.91 1.68 -3.18; Al 1.49 -4.18 1.63; Al 4.37 0.80 1.63; Al -4.37 0.80 1.63; Ti 1.45 -2.49 4.07; Ti 2.88 -0.01 4.07; Ti 1.43 2.51 4.07; Ti -1.43 2.51 4.07; Ti -2.89 -0.01 4.07; Ti -1.46 -2.49 4.07; Al 4.31 2.49 -0.82; Al -4.31 2.49 -0.82; N 2.89 -3.37 2.77; N 4.37 -0.81 2.77; N -4.37 -0.81 2.77; Al 4.33 -0.82 -3.19; Al 1.45 4.16 -3.19; Al -4.33 -0.82 -3.19; Al -2.88 -3.34 -3.19; Al -1.46 4.16 -3.19; N 1.44 0.84 5.29; N 0.00 -1.67 5.29; N -1.45 0.84 5.29; Al 1.44 0.83 -5.53; Al 0.00 -1.67 -5.53; Al -1.45 0.83 -5.53; Sc 5.78 0.00 -0.83; Sc -5.78 0.00 -0.83; Al 5.79 -1.62 1.63; Al -5.79 -1.62 1.63; N 2.89 -1.67 5.29; N 0.00 3.34 5.29; N -2.89 -1.67 5.29; Ti 4.33 -2.50 4.07; Ti -4.33 -2.50 4.07; Sc 0.00 3.33 -5.56; Sc 2.89 -1.67 -5.56; Sc -2.89 -1.67 -5.56; N 5.78 1.63 2.77; Ti 1.44 -0.83 6.54; Ti 0.00 1.66 6.54; Ti -1.44 -0.83 6.54; Al -5.79 1.66 -3.19; N 4.32 0.84 5.31; N 2.89 3.33 5.31; N 1.44 -4.16 5.31; N -1.44 -4.16 5.31; N -4.33 0.84 5.31; Ti 5.78 0.00 4.10; Al 4.34 0.83 -5.55; Ti -5.78 0.00 4.10; Al -2.89 3.34 -5.55; Al -4.34 0.83 -5.55; Ti 2.89 1.67 6.55; Ti 0.00 -3.34 6.55; Ti -2.89 1.67 6.55; Al 7.18 0.82 1.63; N 7.19 -0.81 2.77; N -7.19 -0.81 2.77; N 0.00 0.00 7.81; Ti 4.33 -0.83 6.55; Ti 2.88 -3.33 6.55; Ti 1.44 4.17 6.55; Ti -2.89 -3.33 6.55; Ti -4.33 -0.83 6.55; Sc 0.00 0.00 -7.93; N 5.78 -1.68 5.31; Al -5.78 -1.67 -5.54; N 1.45 2.50 7.79; N 2.89 0.01 7.79; N 1.44 -2.50 7.79; N -1.45 2.50 7.79; N -1.44 -2.50 7.79; N -2.89 0.01 7.79; Al 1.45 -2.50 -7.91; Al -1.44 2.51 -7.91; Al 1.43 2.51 -7.92; Al 2.89 -0.01 -7.92; Al -2.89 -0.01 -7.92; Al -1.46 -2.50 -7.92; Al -8.67 0.03 -0.82; Al 7.22 0.83 -5.55; Al -7.22 0.83 -5.55; Ti 1.43 0.83 9.03; Ti 0.00 -1.66 9.03; Ti -1.44 0.83 9.03; N 4.33 2.50 7.79; N 0.00 -5.00 7.79; N 4.34 -2.51 7.79; Al 0.00 4.99 -7.92; Al -4.33 -2.50 -7.92; Al -4.35 2.51 -7.92; Ti 8.67 0.00 4.07; Ti 0.00 3.33 9.00; Ti 2.89 -1.67 9.00; Ti -2.89 -1.67 9.00; N 5.78 0.00 7.81; N -5.78 0.00 7.81; Ti 7.22 -0.84 6.55; Sc 5.78 0.00 -7.93; Sc -5.78 0.00 -7.93; Ti 4.34 0.83 9.03; Ti 1.45 -4.18 9.03; Ti -4.34 0.83 9.03; N 0.00 1.70 10.33; N 1.47 -0.85 10.33; N -1.48 -0.85 10.33; Al 0.00 1.62 -10.38; Al 1.40 -0.81 -10.38; Al -1.40 -0.81 -10.38; Sc 2.89 1.67 -10.20; Sc 0.00 -3.34 -10.20; Sc -2.89 1.67 -10.20; Ti 5.78 -1.66 9.03; Ti -5.78 -1.66 9.03; N 2.89 1.67 10.47; N -2.89 1.67 10.47; N 0.00 -3.34 10.47; N 1.41 4.15 10.33; N 4.30 -0.85 10.33; N 2.89 -3.30 10.33; N -4.31 -0.85 10.33; N -2.89 -3.30 10.33; Al 4.38 -0.81 -10.38; Al -1.49 4.20 -10.38; Al -4.38 -0.81 -10.38; Ti 7.21 0.83 9.03; Al 5.78 1.62 -10.38; Al -5.78 1.62 -10.38; N 7.25 -0.85 10.33; Al -7.18 -0.81 -10.38"}, "run_times": ["relaxations with the learned potential PET-MAD, which propose the guest's sites, 3 runs (108 to 156 atoms): 122 to 231 s each on 16 vCPUs (AMD EPYC).", "r²SCAN relaxation, 13 runs (108 to 156 atoms): 79 to 1,749 s each on 8 vCPUs (AMD EPYC, AMD EPYC 9755, Intel Xeon).", "r²SCAN single point, with a search for lower electronic states, in the DFT code, 2 runs (108 atoms): 355 to 375 s each on 8 vCPUs (AMD EPYC).", "PBEsol stresses of the perfect crystal, for its lattice, in the DFT code (4 atoms): 5 s on 16 vCPUs (AMD EPYC).", "PBEsol single point, with a search for lower electronic states, in the DFT code, 2 runs (108 atoms): 85 to 137 s each on 8 vCPUs (AMD EPYC).", "RPBE stresses of the perfect crystal, for its lattice, in the DFT code (4 atoms): 5 s on 16 vCPUs (AMD EPYC).", "RPBE single point, with a search for lower electronic states, in the DFT code, 2 runs (108 atoms): 108 to 166 s each on 8 vCPUs (AMD EPYC).", "r²SCAN single point, with a search for lower electronic states, in the DFT code, 5 runs (156 atoms): 520 to 1,481 s each on 16 vCPUs (AMD EPYC, AMD EPYC 9755, Intel Xeon).", "PBEsol single point, with a search for lower electronic states, in the DFT code (156 atoms): 361 s on 16 vCPUs (Intel Xeon).", "PBEsol single point, with a search for lower electronic states, in the DFT code, 2 runs (156 atoms): 19 to 27 s each on one H200.", "RPBE single point, with a search for lower electronic states, in the DFT code (156 atoms): 204 s on 16 vCPUs (AMD EPYC).", "RPBE single point, with a search for lower electronic states, in the DFT code, 2 runs (156 atoms): 25 to 43 s each on one H200.", "r²SCAN single point, with a search for lower electronic states, in the DFT code (156 atoms): 49 s on one H100.", "PBEsol single point, with a search for lower electronic states, in the DFT code (156 atoms): 31 s on one H100.", "RPBE single point, with a search for lower electronic states, in the DFT code (156 atoms): 26 s on one H100."]}